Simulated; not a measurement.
{"formula": "CsCu3S2", "space_group": "P-3m1", "property": "large polarons", "method": {"name": "r²SCAN+rVV10, by Fröhlich's model and Feynman's solution of it, from the band masses, the Born charges and the vibrations at Γ, with the response to a field in r²SCAN", "program": "dft", "known_error": "In our tests on six simple semiconductors and halides, the electrons' coupling lay within 20% of the value that follows from measurements in five (listed by Devreese, arXiv:cond-mat/0004497) and was half of it in CuCl (whose measured phonon we took from memory), and holes, edges of d or f bands and compounds of Pb, Bi or Po weren't tested."}, "notes": ["Masses are in electron masses, at the polar phonons' energy from each band edge, and α is the Fröhlich coupling. The model leaves out short-range forces, which can trap a carrier whatever its α.", "The remaining notes are on the crystal's structure and ground state.", "r²SCAN+rVV10 puts Cu's and Ag's filled d levels too high, so such a compound's gap is typically 0.6 to 1.1 eV too narrow, and can close."], "values": {"electron_frohlich_coupling": 1.13, "electron_polaron_binding_meV": 16, "electron_polaron_mass_m_e": 0.55, "hole_frohlich_coupling": 1.47, "hole_polaron_binding_meV": 21, "hole_polaron_mass_m_e": 1.1, "mean_longitudinal_polar_phonon_meV": 14}, "structure": {"cell": {"a": 5.278, "c": 6.517}, "sites": [["Cs", "1a", 0, 0, 0], ["Cu", "3f", 0.5, 0, 0.5], ["S", "2d", "1/3", "2/3", 0.2657]], "relaxed_in": "r²SCAN+rVV10", "starting_structure": "a calculated one from the Materials Project"}, "ground_state": {"method": "r²SCAN+rVV10", "program": "dft", "energy_above_hull_meV_per_atom": 15, "magnetic_order": "none"}, "notes_on_the_results": {"notes": ["ε∞ is 5.01 and ε₀ is 6.46, and 1/ε∞ − 1/ε₀, as a mean over directions, is 0.0476. The longitudinal polar modes that screen most lie between 9 and 45 meV. One mean stands for them only roughly.", "Electrons, at M: the conductivity mass is 0.44, and α uses ⟨√m⟩² = 0.51. Summed over the polar modes, α is 1.13, and with a mean phonon of 14 meV the length √(ħ/2mω) is 23.0 Å. The polaron is bound by 16.1 meV, and its mass is 0.55. With the band's anisotropy, the coupling is taken to add to the polaron's mass as α = 1.28 would in a round band. By direction and band, the masses run from about 0.24 to 1.7 or more, so one mass stands for them only roughly. Another valley at Γ, 0.12 eV further from the gap, is left out.", "Holes, at A: the conductivity mass is 0.82, and α uses ⟨√m⟩² = 0.81, over 2 bands. Summed over the polar modes, α is 1.47, and with a mean phonon of 14 meV the length √(ħ/2mω) is 18.3 Å. The polaron is bound by 21.0 meV, and its mass is 1.1. By direction and band, the masses run from about 0.33 to 1.9 or more, so one mass stands for them only roughly."]}, "run_times": {"this_property": ["r²SCAN+rVV10 finite-difference Γ-point phonons with their ground state (6 atoms, 100 k-points): 16 s on 16 vCPUs (AMD EPYC).", "r²SCAN DFPT permittivity and Born charges with their ground state (6 atoms, 100 k-points, further k-points of its own for the field's response): 31 s on 4 vCPUs (AMD EPYC 9R45).", "r²SCAN+rVV10 single point with band energies, 5 runs (6 atoms, 72 k-points): from 8 s (bands at 4 k-points) to 13 s (bands at 56 k-points) on 4 vCPUs (AMD EPYC), summing to 50 s.", "Together these used 9.7 vCPU-minutes."]}}